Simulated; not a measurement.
{"material": "amorphous SiO₂/largely crystalline HfO₂ with an oxide layer of 75% La and 25% Dy", "family": "dipole layers between amorphous silica and largely crystalline hafnia", "design": {"dopant": "La", "codopant": "Dy", "share": 25}, "added_cations_1e14_per_cm2": {"Dy": 1.81, "La": 5.44}, "method": "Learned potentials made this structure. NEP89 quenched the two films, and PET-MAD relaxed them, and then, with every mass set to 25 u, melted the middle of the stack at 5000 K, held it at 3200 K for 4.5 ps, cooled it to 1400 K in 9 ps and then to 100 K, and relaxed it. r²SCAN in our DFT code at 500 eV (PAW, Γ point, dipole correction) then relaxed it for up to 12 steps, towards 0.12 eV/Å. Atoms tagged 0 stayed where the potentials put them, and those tagged 2 moved as one body. The undoped stacks' and crystalline oxides' values were calculated beforehand in our DFT code, with the same PAW files. A threshold shift is the vacuum step of a blank, which is the same stack with a layer of HfO₂, less this stack's. The learned potential is poor for open 4f shells, so it melted Y in place of Dy, and only the DFT relaxation tells the two apart. There Dy is trivalent, with its 4f electrons held in the core, so their levels are left out of the gap.", "check_against_measurements": "This method missed its check: for six elements, differences between mean shifts were 0.32 V off, where 0.25 was allowed and predicting no change gives 0.44. That supports a large change's direction, and not its size. The other quantities are unchecked. Measured with Dy alone, in other stacks: about −0.25 V from a 1 nm cap, of which an unknown share reached the interface (Van Elshocht et al., Journal of Vacuum Science and Technology B 27, 209, 2009).", "limits": "There is no silicon channel, gate metal or fixed charge, and the layer was put at the interface by hand. The potentials have no explicit long-range electrostatics. PET-MAD's energies favour large dipoles more than r²SCAN's do, so it probably exaggerates differences between layers. The slab's free faces can set its gap. The melt's height is fixed by an assumed volume for each oxide, which the added thickness mostly repeats.", "note": "This is one small glass. Its step scatters from glass to glass by 0.6 to 1.2 V, depending on the layer, so only the mean of many is a prediction. A state's shares are as our DFT code divides it among the atoms, and another division would give other shares.", "caution": "Some of these results are doubtful; see the notes after them.", "zero_of_the_shifts": "The blank only adds HfO₂ to HfO₂, which should shift nothing, yet its vacuum step lies 0.26 ± 0.05 V from that of the stack with no layer, for an unknown cause. So the zero of these shifts is unsure by about that much, and those from the blank were mostly more negative than the measured ones.", "threshold_shift_of_all_cells_V": {"mean": -0.62, "standard_error": 0.06, "cells": 127, "mean_from_the_stack_with_no_layer": -0.359}, "r2SCAN": {"vacuum_step_hafnia_less_silica_eV": -0.331, "slab_gap_eV": 4.166, "highest_filled_state_shares": {"O": 0.93, "Si": 0.01, "Hf": 0.01, "Dy": 0.03, "La": 0.02}, "lowest_empty_state_shares": {"O": 0.67, "Si": 0.28, "Hf": 0.01, "Dy": 0.01, "La": 0.04}, "threshold_shift_V": -1.672, "largest_force_left_eV_per_angstrom": 0.205, "dopants": {"Dy": {"effective_coordination_number": 4.84, "oxygen_bond_angstrom": 2.228, "share_of_its_oxygens_on_Si": 0.75, "share_of_its_oxygens_on_Hf": 0.38}, "La": {"effective_coordination_number": 5.47, "oxygen_bond_angstrom": 2.422, "share_of_its_oxygens_on_Si": 0.42, "share_of_its_oxygens_on_Hf": 0.46}}, "Si_O_Si_bridges": 41, "oxygens_on_one_Si": 14, "O_O_bonds": 0}, "structure_from_the_learned_potentials": {"cell_angstrom": [10.5, 10.5, 30.0], "elements": "O O Si O Si Si Si O O O O Si O O O O O O O Si O Si O Si O Si Si O O Si O Si O O O O O Si O O Si O Si Si O O Si O O O O Si Si O O O Si O Si O O O O O O O O Si O Si Si O Hf O O Hf O Hf O O Hf O Hf O O O O O Hf Hf O O Hf O O O O Hf O O Hf O O O O O O O Hf Hf O O O O Hf O Hf O Hf Hf O O Hf Hf Hf O O Hf O O Hf O Hf O O O O Hf O Hf O O O O Dy La O O O O La La O O La La O O O O O La O Dy", "tags": "01110001101101101001010101101101101111000100010111111011000110001001110122111111122221211221121121211211112212212122222112221121222221112211212111111111111111111111", "positions_angstrom": [[1.367, 3.552, 9.226], [1.085, 4.811, 11.668], [6.908, 4.807, 9.719], [2.98, 2.889, 14.246], [2.68, 0.043, 7.431], [1.785, 3.06, 7.73], [7.221, 2.867, 6.115], [5.067, 9.429, 13.354], [6.925, 0.807, 14.334], [1.906, 1.447, 7.663], [8.868, 4.848, 12.442], [5.072, 8.463, 12.122], [5.672, 4.278, 8.818], [1.844, 6.632, 13.456], [3.18, 6.141, 11.1], [3.459, 10.0, 8.777], [2.796, 0.649, 13.014], [0.466, 3.497, 6.804], [2.461, 7.602, 8.756], [10.386, 2.449, 17.861], [6.526, 1.433, 5.713], [2.197, 8.818, 16.129], [8.234, 2.994, 7.467], [7.501, 9.558, 10.792], [9.153, 5.465, 6.737], [4.623, 5.647, 11.727], [8.665, 3.459, 11.695], [6.089, 9.77, 6.947], [7.737, 2.509, 12.636], [6.596, 1.364, 12.816], [8.081, 5.749, 9.055], [0.116, 8.873, 11.05], [10.174, 2.792, 11.291], [5.876, 3.805, 6.328], [0.348, 0.969, 14.186], [0.681, 7.352, 11.227], [6.013, 5.605, 10.865], [1.164, 3.395, 10.86], [10.291, 7.312, 8.05], [7.688, 7.738, 7.525], [4.943, 3.433, 7.638], [6.888, 6.621, 19.02], [8.811, 6.591, 7.858], [9.366, 3.856, 6.584], [3.839, 0.305, 6.283], [3.96, 8.627, 10.927], [5.399, 0.698, 6.68], [2.446, 2.642, 11.546], [9.817, 6.612, 14.63], [4.968, 6.914, 12.76], [1.848, 9.389, 14.631], [1.717, 6.279, 11.849], [0.895, 6.463, 14.848], [5.242, 8.067, 8.737], [7.75, 3.599, 10.352], [1.157, 7.504, 16.108], [3.756, 8.474, 9.309], [8.5, 3.417, 5.195], [6.584, 8.789, 8.115], [4.355, 4.395, 12.646], [1.66, 9.858, 17.242], [1.533, 9.385, 7.134], [3.312, 3.668, 7.428], [7.314, 9.8, 9.164], [9.124, 3.001, 15.015], [0.505, 9.265, 9.527], [5.182, 1.82, 7.87], [1.442, 10.458, 13.515], [1.472, 5.046, 15.367], [3.422, 2.147, 12.834], [1.046, 8.33, 8.313], [0.74, 9.765, 12.219], [8.448, 9.598, 23.271], [4.95, 0.534, 24.798], [8.439, 6.765, 20.953], [1.503, 10.262, 19.292], [1.421, 9.24, 21.073], [3.31, 2.296, 17.29], [8.395, 9.328, 21.002], [5.02, 9.366, 21.125], [10.263, 2.508, 20.784], [10.195, 5.466, 22.989], [1.443, 4.347, 23.275], [3.198, 0.21, 22.986], [3.196, 5.457, 22.98], [6.665, 1.232, 19.055], [10.198, 0.215, 22.978], [8.551, 1.485, 20.646], [1.402, 5.322, 19.561], [6.698, 6.933, 24.371], [1.446, 0.532, 24.799], [4.605, 0.799, 17.118], [4.951, 0.06, 19.356], [1.443, 2.974, 24.749], [10.376, 3.698, 18.97], [1.424, 4.028, 21.143], [4.942, 2.976, 24.753], [8.392, 5.334, 19.41], [3.195, 2.932, 22.793], [8.449, 10.01, 17.076], [6.732, 2.626, 20.605], [8.445, 5.786, 24.805], [10.152, 9.134, 19.106], [1.159, 2.513, 16.824], [1.397, 6.718, 21.036], [2.908, 6.488, 19.051], [10.196, 8.189, 22.792], [6.696, 8.187, 22.788], [6.684, 7.943, 20.639], [10.197, 6.936, 24.377], [4.947, 5.784, 24.794], [4.939, 6.837, 20.792], [10.198, 2.939, 22.791], [0.027, 1.207, 18.924], [3.198, 6.931, 24.368], [3.197, 8.183, 22.784], [10.198, 1.682, 24.373], [6.698, 0.214, 22.981], [6.698, 1.68, 24.376], [3.162, 2.605, 20.71], [2.886, 3.733, 18.97], [8.448, 0.532, 24.799], [1.447, 9.597, 23.27], [3.197, 1.68, 24.377], [10.142, 7.877, 20.705], [4.912, 3.988, 21.045], [8.446, 8.228, 24.744], [3.2, 7.836, 20.693], [4.946, 8.225, 24.742], [8.449, 2.974, 24.746], [4.946, 4.343, 23.274], [6.698, 5.462, 22.983], [8.447, 4.349, 23.276], [4.907, 1.506, 20.797], [5.038, 1.854, 12.644], [8.53, 4.016, 21.087], [1.449, 8.226, 24.743], [4.948, 9.597, 23.27], [3.066, 1.251, 19.046], [8.326, 10.483, 19.105], [1.449, 5.785, 24.8], [4.525, 3.775, 16.791], [6.692, 2.935, 22.795], [6.598, 9.25, 19.025], [0.644, 3.209, 14.536], [5.618, 9.524, 15.586], [1.462, 1.427, 20.963], [7.027, 0.358, 11.592], [10.219, 6.384, 19.124], [6.333, 5.15, 14.853], [9.029, 7.634, 16.838], [7.293, 3.743, 16.406], [8.994, 9.005, 11.159], [7.371, 7.998, 15.303], [4.904, 5.297, 19.008], [4.038, 5.106, 14.818], [8.514, 5.365, 17.326], [3.31, 9.215, 19.236], [6.897, 3.894, 19.039], [3.711, 8.271, 16.141], [6.56, 8.358, 11.393], [7.654, 6.454, 13.513], [8.919, 2.114, 17.322], [8.916, 0.87, 15.352]]}, "structure_after_r2SCAN": {"cell_angstrom": [10.5, 10.5, 30.0], "elements": "O O Si O Si Si Si O O O O Si O O O O O O O Si O Si O Si O Si Si O O Si O Si O O O O O Si O O Si O Si Si O O Si O O O O Si Si O O O Si O Si O O O O O O O O Si O Si Si O Hf O O Hf O Hf O O Hf O Hf O O O O O Hf Hf O O Hf O O O O Hf O O Hf O O O O O O O Hf Hf O O O O Hf O Hf O Hf Hf O O Hf Hf Hf O O Hf O O Hf O Hf O O O O Hf O Hf O O O O Dy La O O O O La La O O La La O O O O O La O Dy", "tags": "01110001101101101001010101101101101111000100010111111011000110001001110122111111122221211221121121211211112212212122222112221121222221112211212111111111111111111111", "positions_angstrom": [[1.367, 3.552, 9.226], [1.15, 4.738, 11.643], [6.966, 4.728, 9.692], [3.232, 2.226, 14.247], [2.68, 0.043, 7.431], [1.785, 3.06, 7.73], [7.221, 2.867, 6.115], [5.197, 9.456, 13.268], [7.008, 0.926, 14.205], [1.906, 1.447, 7.663], [8.893, 4.927, 12.067], [5.053, 8.474, 12.064], [5.672, 4.278, 8.818], [2.081, 6.678, 13.139], [3.308, 5.974, 10.851], [3.459, 10.0, 8.777], [2.888, 0.352, 12.43], [0.466, 3.497, 6.804], [2.461, 7.602, 8.756], [10.589, 2.362, 17.268], [6.526, 1.433, 5.713], [2.538, 8.61, 15.74], [8.234, 2.994, 7.467], [7.566, 9.49, 10.751], [9.153, 5.465, 6.737], [4.685, 5.569, 11.68], [8.693, 3.454, 11.551], [6.089, 9.77, 6.947], [7.611, 2.674, 12.485], [6.677, 1.369, 12.674], [8.081, 5.749, 9.055], [0.109, 8.643, 10.958], [10.204, 2.719, 11.268], [5.876, 3.805, 6.328], [0.666, 0.749, 13.948], [0.737, 7.145, 10.937], [6.128, 5.474, 10.905], [1.183, 3.329, 10.847], [10.291, 7.312, 8.05], [7.688, 7.738, 7.525], [4.943, 3.433, 7.638], [7.158, 6.512, 18.351], [8.811, 6.591, 7.858], [9.366, 3.856, 6.584], [3.839, 0.305, 6.283], [3.894, 8.609, 10.919], [5.399, 0.698, 6.68], [2.413, 2.615, 11.675], [10.068, 6.538, 14.212], [4.969, 6.922, 12.618], [2.326, 9.168, 14.231], [1.858, 6.182, 11.608], [1.122, 6.32, 14.456], [5.242, 8.067, 8.737], [7.846, 3.463, 10.142], [1.466, 7.322, 15.729], [3.756, 8.474, 9.309], [8.5, 3.417, 5.195], [6.584, 8.789, 8.115], [4.355, 4.434, 12.72], [1.943, 9.724, 16.722], [1.533, 9.385, 7.134], [3.312, 3.668, 7.428], [7.314, 9.8, 9.164], [9.438, 2.855, 14.351], [0.505, 9.265, 9.527], [5.182, 1.82, 7.87], [1.658, 10.201, 13.234], [1.723, 4.892, 14.886], [3.534, 1.811, 12.691], [1.046, 8.33, 8.313], [0.686, 9.426, 12.198], [8.694, 9.436, 22.629], [5.196, 0.371, 24.156], [8.689, 6.629, 20.303], [1.742, 10.201, 18.729], [1.658, 9.1, 20.455], [3.58, 2.186, 16.504], [8.61, 9.184, 20.382], [5.278, 9.224, 20.5], [10.488, 2.402, 20.157], [10.441, 5.303, 22.348], [1.689, 4.184, 22.633], [3.444, 0.048, 22.345], [3.442, 5.295, 22.338], [6.908, 1.106, 18.508], [10.444, 0.053, 22.337], [8.787, 1.363, 20.098], [1.672, 5.203, 18.91], [6.944, 6.771, 23.73], [1.692, 0.37, 24.158], [4.891, 0.685, 16.563], [5.158, -0.023, 18.79], [1.689, 2.812, 24.108], [10.582, 3.611, 18.362], [1.668, 3.899, 20.5], [5.188, 2.813, 24.111], [8.653, 5.2, 18.762], [3.441, 2.769, 22.151], [8.687, 9.952, 16.61], [6.969, 2.516, 19.986], [8.691, 5.623, 24.164], [10.39, 9.012, 18.51], [1.363, 2.414, 16.268], [1.667, 6.572, 20.4], [3.17, 6.389, 18.391], [10.442, 8.026, 22.151], [6.942, 8.024, 22.147], [6.918, 7.805, 19.986], [10.443, 6.773, 23.736], [5.193, 5.622, 24.153], [5.192, 6.703, 20.157], [10.444, 2.777, 22.15], [0.187, 1.097, 18.314], [3.444, 6.768, 23.726], [3.443, 8.021, 22.142], [10.444, 1.52, 23.731], [6.944, 0.052, 22.34], [6.944, 1.518, 23.735], [3.377, 2.501, 20.035], [3.11, 3.663, 18.316], [8.694, 0.37, 24.157], [1.693, 9.435, 22.629], [3.443, 1.518, 23.736], [10.411, 7.72, 20.079], [5.172, 3.854, 20.394], [8.692, 8.065, 24.103], [3.452, 7.7, 20.052], [5.192, 8.063, 24.1], [8.695, 2.812, 24.105], [5.192, 4.18, 22.632], [6.944, 5.299, 22.341], [8.693, 4.187, 22.635], [5.111, 1.395, 20.205], [5.119, 1.728, 12.311], [8.781, 3.887, 20.457], [1.695, 8.063, 24.102], [5.194, 9.434, 22.629], [3.29, 1.172, 18.373], [8.561, 10.37, 18.606], [1.695, 5.622, 24.159], [4.841, 3.695, 16.22], [6.938, 2.773, 22.154], [6.781, 9.129, 18.362], [0.97, 3.024, 14.031], [6.048, 9.436, 15.454], [1.694, 1.298, 20.311], [7.364, 0.32, 11.606], [10.485, 6.281, 18.49], [6.568, 5.548, 14.616], [9.396, 7.589, 16.388], [7.591, 3.723, 15.673], [8.975, 8.701, 11.057], [7.938, 8.324, 14.657], [5.178, 5.138, 18.412], [4.305, 5.539, 14.771], [8.83, 5.284, 16.698], [3.542, 9.137, 18.663], [7.176, 3.767, 18.39], [4.036, 7.988, 15.798], [6.51, 8.373, 11.268], [7.864, 6.682, 13.056], [9.128, 2.09, 16.688], [9.143, 0.727, 14.885]]}, "notes_on_the_results": {"known_limit": "Where our DFT code holds a lanthanide's 4f shell in the core, it uses pslibrary's PAW files with an added f projector. That projector was set by agreement with VASP, so a repeat in VASP isn't wholly independent. "}, "run_times": ["melt and quench of 2 cells with the learned potential PET-MAD, 64 runs (164 atoms): 2,838 to 6,521 s each on 4 vCPUs (AMD EPYC, Intel Xeon).", "r²SCAN relaxation in our DFT code, 127 runs (164 atoms): 148 to 838 s each on 16 vCPUs (AMD EPYC, Intel Xeon).", "HSE06 single point in our DFT code, 4 runs (164 atoms): 502 to 893 s each on 16 vCPUs (AMD EPYC, Intel Xeon)."]}